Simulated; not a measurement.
{"formula": "Ba5Bi2O10", "space_group": "Cc", "property": "point defect", "of": {"defect": "Bi vacancy", "site": ["Bi", "4a", 0.4951, 0.1716, 0.0416]}, "method": {"name": "r²SCAN supercell at one k-point, searched from several starting structures in PBEsol, corrected for its size, and set against HSE06's band edges", "program": "VASP 6.6.1, with our DFT code for the band edges and the permittivity, and pydefect 0.10.1 for the correction"}, "notes": ["Only the nearest neighbours are listed, so longer bonds may be left out.", "The remaining notes are on the crystal's structure and ground state.", "The gap in r²SCAN is typically 20 to 30% too narrow, by our tests."], "caution": "Some of these results are doubtful; see the notes after them.", "structure": {"cell": {"a": 6.254, "b": 10.869, "c": 18.474, "beta": 88.55}, "sites": [["Ba", "4a", 0, 0.0088, 0], ["Ba", "4a", 0.0223, 0.0145, 0.7442], ["Ba", "4a", 0.0226, 0.3175, 0.8951], ["Ba", "4a", 0.0475, 0.3409, 0.3507], ["Ba", "4a", 0.505, 0.1685, 0.6235], ["Bi", "4a", 0.0241, 0.3473, 0.7042], ["Bi", "4a", 0.4951, 0.1716, 0.0416], ["O", "4a", 0.0899, 0.4811, 0.2439], ["O", "4a", 0.182, 0.2136, 0.4779], ["O", "4a", 0.2532, 0.3829, 0.6112], ["O", "4a", 0.2119, 0.2353, 0.0032], ["O", "4a", 0.2562, 0.2541, 0.7586], ["O", "4a", 0.2699, 0.1843, 0.2745], ["O", "4a", 0.3157, 0.067, 0.1256], ["O", "4a", 0.4463, 0.4184, 0.3729], ["O", "4a", 0.5182, 0.0174, 0.9781], ["O", "4a", 0.4655, 0.3077, 0.132]], "relaxed_in": "r²SCAN", "starting_structure": "a guess, made by putting other elements into another crystal's structure, and relaxing or resizing it with learned potentials"}, "values": {"stable_charges": null, "transition_levels": null, "formation_energy_with_fermi_level_at_valence_band_top_eV": null, "formation_energy_with_fermi_level_in_mid_gap_eV": null}, "ground_state": {"method": "r²SCAN", "program": "our DFT code", "energy_above_hull_meV_per_atom": 5, "magnetic_order": "none"}, "notes_on_the_results": {"notes": ["Charges from +3 to −5 were calculated, in a supercell of 102 atoms whose images lie 10.8 Å apart. There, at one mean-value k-point, away from Γ, VASP relaxed 92 defect structures with PBEsol, and then, with r²SCAN, the best at each charge that the defect held. A relaxation stops, often at its first step in the second functional, once it is predicted to gain under 4 meV more in the first or 8 meV in the second, and that gain is counted. One that runs out of steps may have up to 50 meV left. The size correction (after Kumagai and Oba) uses a static permittivity of 18 to 23 by axis. Of two sites it is on the one that is lowest at a charge of −5, by 0.06 eV in PBEsol. Its other charges were started only there, and on another site its levels may differ.", "The band edges are HSE06's, by our DFT code, 2.8 eV apart. Aligned by the mean electrostatic potential, HSE06's valence-band top lies 0.71 eV below r²SCAN's, and its conduction-band bottom 0.28 eV above r²SCAN's, whose gap is 1.80 eV with the supercell's settings. These values leave out spin–orbit coupling, which widens the ground state's gap by 0.02 eV. Unless it is said below, a deep level stays put while those edges move, so its depth changes by that edge's shift.", "The defect's levels aren't settled, since at a charge of +1 a run didn't finish or didn't settle, and at a charge of −4 and −5 the whole cell rearranged. Started from the same rearrangement, the perfect supercell gains nothing that matters in PBEsol, so the rearrangement is the defect's own, and reaches too far for this cell.", "The study goes on without counting those runs of the defect, so none of the numbers below is settled. As the Fermi level rises through the gap, the defect's charge goes from +2 to 0, then −1, then −3, then −5. (+2/0) lies 0.59 eV above the valence-band top and 2.19 eV below the conduction-band bottom. It takes more than one electron at once (negative U), and there the charge +1 lies 0.32 eV higher. (0/−1) lies 1.47 eV above the valence-band top and 1.32 eV below the conduction-band bottom. (−1/−3) lies 2.14 eV above the valence-band top and 0.65 eV below the conduction-band bottom. It takes more than one electron at once (negative U), and there the charge −2 lies 0.23 eV higher. (−3/−5) lies 2.48 eV above the valence-band top and 0.31 eV below the conduction-band bottom. It takes more than one electron at once (negative U), and there the charge −4 lies 0.51 eV higher.", "At a charge of −5, one O atom nearby moves 1.0 Å away from the site, and then has 4 Ba at 2.43 to 2.75 Å, while 5 other O atoms move 0.5 to 0.8 Å. At a charge of −3, one O atom nearby moves 1.9 Å away from the site, and then has 4 Ba at 2.46 to 2.65 Å and 1 O at 2.97 Å, while one other O atom moves 1.0 Å, and two O have formed a bond of 1.50 Å. At a charge of −1, one O atom nearby moves 2.5 Å away from the site, and then has 1 O at 1.51 Å, and 4 atoms have between them formed 2 O–O bonds of 1.50 Å. At a charge of 0, with one unpaired electron and 91% of the atoms' spin on two O, one O atom nearby moves 2.5 Å away from the site, and then has 1 O at 1.49 Å, and 4 atoms have between them formed 2 O–O bonds of 1.34 to 1.49 Å. At a charge of +2, with one unpaired electron and 93% of the atoms' spin on two O, one O atom nearby moves 2.8 Å, and then has 2 O at 1.45 Å, while one other O atom moves 2.0 Å away from the site, and 5 atoms have between them formed 3 O–O bonds of 1.34 to 1.46 Å.", "Formation energy, not settled: 2.54 eV with the Fermi level in mid-gap (1.35 eV at the valence-band top and −0.70 eV at the conduction-band bottom), with a chemical potential, counted from the element at 0 K, of −2.54 eV for Bi, in equilibrium with solid BaO from the Materials Project, solid Ba₄Bi₂O₉ (structure by analogy) and solid Ba₂BiO₄ (structure by analogy). By these energies the crystal can't form from O₂ at 1000 K and 1 bar (−1.10 eV for O), so, of the growths that its competing phases allow, the one that needs the least of that gas is taken, whether or not it is the best. Where the energy is below zero, the defect would form until it had moved the Fermi level. These energies put the crystal 5 meV per atom above its competing phases of other formulas, which is within the functional's error, so it is taken as level with them, which narrows the chemical potentials' range or fixes them.", "At a charge of −1 the defect can capture a hole from the valence-band top, which frees 1.47 eV. Its luminescence isn't settled, since its levels aren't, so these numbers are only for information. The atoms then move, by 5.4 amu^½ Å in mass-weighted distance, and give 0.60 eV to phonons, so the emission peaks at 0.87 eV. Of that relaxation, 0.17 eV is the correction for the cell's size, mostly for the ions' polarisation beyond it. The motion and its forces are only those within the cell. By the forces that set off that motion, the phonons' mean energy is 41 meV, and so the Huang–Rhys factor is 15. That makes the band 0.37 eV wide at half its height in the cold, and 0.45 eV at 300 K. The two states' parabolas cross 0.31 eV up, which is the classical barrier to capture without light. Any error in HSE06's gap passes into these energies.", "At a charge of +3, +2, +1, −1, −3, −4 and −5 at least one starting structure didn't settle, or rearranged the whole cell, and is left out. At a charge of −3 or above, the vacancy's holes can bond the anions around it in many ways. So further starting structures brought those anions together, or moved one towards the empty site. The most promising new structures, if any, were also relaxed in r²SCAN, and count where it finds them clearly lower. A still lower one isn't ruled out. At a charge of −5 the correction for the cell's size is 2.9 eV. It takes the charge as a point, and hasn't been tested here at so high a charge, so what rests on that state is less sure than usual.", "These further numbers aren't settled. States at a charge of −4 and −5 aren't counted, since the whole cell rearranged. If they are counted, then by r²SCAN's own states, at +3, +2, +1, 0, −1, −2, −3, −4 and −5, (−3/−5) lies 0.34 eV below the conduction-band bottom, and the uncounted state at a charge of −4 misses being stable by 0.13 eV.", "The remaining notes are on the crystal's structure and ground state.", "The crystal's relaxation moved far from the starting structure."], "on_the_method": {"known_error": "This sort of defect wasn't checked systematically, but donors' levels deeper than 0.1 eV were 0.4 eV from measured ones on average, and anion vacancies' 0.6 eV; formation energies were 0.5 eV off for Schottky and Frenkel pairs, nearly all in halides, and a like calculation of neutral oxygen vacancies was 0.8 eV off."}}, "run_times": {"this_property": ["Our DFT code, r²SCAN single point (34 atoms, 16 k-points): 43 s on 4 vCPUs (Intel Xeon).", "Our DFT code, HSE06 single point with band energies (34 atoms, 16 k-points, bands at 1 k-point): 4.3 min on 32 vCPUs (Intel Xeon).", "Our DFT code, r²SCAN single point with band energies (34 atoms, 30 k-points, bands at 4 k-points): 26 s on 16 vCPUs (Intel Xeon).", "Our DFT code, r²SCAN DFPT Γ-point phonons, permittivity and Born charges with their ground state (34 atoms, 30 k-points, further k-points of its own for the field's response): 3.1 min on 16 vCPUs (AMD EPYC).", "pydefect, finite-size charge corrections, 99 runs: 2 to 5 s each on 4 vCPUs, summing to 4.2 min.", "Its runs, timed or not, include those on the perfect crystal, and any on an element, but not those behind its hull of competing phases."]}}